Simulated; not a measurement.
{"material": "amorphous Zr₈₂Y₁₈ oxide", "family": "amorphous high-κ oxides", "design": {"base": "Zr", "second": "Y", "second_percent": 18, "third": null, "third_percent": 0, "fourth": null, "fourth_percent": 0, "nitrogen": 0}, "nominal_atomic_percent": {"O": 65.64, "Y": 6.19, "Zr": 28.18}, "method": "One cell of this glass, which learned potentials quenched from the melt and DFT then relaxed. One cell's values scatter about the glass's. Springs kept the hot anions from pairing. So fast a quench leaves more disorder than a real glass has, and the composition may really crystallise or unmix. VASP then calculated the cells in r²SCAN+rVV10 at one k-point, without spin. A cell counts as relaxed if no force is over 0.15 eV/Å. A learned potential proposes how the ions follow a strain or a field, and directions in which it slides are pinned. That can leave one cell's modulus a fifth too high. The moduli are Voigt's averages, an upper bound. Neighbours are counted within 1.32 times the cation's usual distance to its three nearest anions, and their means are over the cations. The mean bond length averages each kind of bond's median. The formation energy is from the elements' crystals and molecules, whose runs had their own cutoff and k-meshes, with no correction. The electrons' responses are plain r²SCAN's. The spectrum is of independent electrons on a finer mesh, with the empty bands raised by HSE06's shift. Tauc's line is fitted where α is 30,000 to 200,000 per cm, and no gap is given where it ends well below the cells' lowest transitions. The index is at 633 nm, from ε∞ in a finite field, with that spectrum's dispersion.", "check_against_measurements": {"summary": "Against measurements on dense films and bulk glasses of oxides and oxynitrides, this method's mean error, and its root-mean-square error in a change, were: density 1% low and 5% (45 cases); Young's modulus 18% low and 21% (29 cases); index 1% high and 3% (34 cases); dielectric constant κ 3% low and 37% (76 cases); Tauc gap 13% low and 23% (31 cases, and 1 with no value). Over amorphous materials of all sorts, they were 1% high and 2% for 50 bond lengths, and 1% high and 13% for 53 coordination numbers. No formation energy or thermal conductivity was compared.", "properties": {"density": {"bar": "met", "least_change_taken_as_resolved": "12%"}, "Young's modulus": {"bar": "missed, with an error in a change of 21% (23% among films), against a bar of 11% and 64% for predicting no change", "least_change_taken_as_resolved": "26%"}, "refractive index": {"bar": "missed, with an error in a change of 4.1% among films, against a bar of 3.5% and 19% for predicting no change", "least_change_taken_as_resolved": "7%"}, "dielectric constant κ": {"bar": "missed, with an error in a change of 37% (45% among films), against a bar of 15% and 90% for predicting no change", "least_change_taken_as_resolved": "57%"}, "Tauc gap": {"bar": "missed, with an error in a change of 23%, against a bar of 9% and 39% for predicting no change", "least_change_taken_as_resolved": "26%"}, "mean bond length": {"bar": "missed, with an error in a change of 2.7% among films, against a bar of 2% and 22% for predicting no change", "least_change_taken_as_resolved": "4%"}, "mean coordination number": {"bar": "missed, with an error in a change of 13% (15% among films), against a bar of 10% and 69% for predicting no change", "least_change_taken_as_resolved": "17%"}}}, "known_limit": "In the comparison with measurements, five of nine films with much La or Zr had a calculated κ of 1.6 to 1.8 times the measured one, though two of LaLuO₃ had a third too little. So a rise in κ that comes from adding either may not be real.", "atoms_in_the_cell": {"O": 65, "Y": 6, "Zr": 28}, "density_g_per_cm3": 5.642, "youngs_modulus_gpa": 151.572, "mean_coordination": 6.735, "mean_bond_length_angstrom": 2.167, "formation_energy_ev_per_atom": -3.723, "static_dielectric_constant": 28.001, "refractive_index": 2.19, "tauc_gap_ev": 5.06, "bulk_modulus_gpa": 123.778, "shear_modulus_gpa": 58.481, "electronic_dielectric_constant": 4.636, "hse06_gap_between_levels_at_gamma_ev": 4.996, "failures": [], "structure_from_the_learned_potential": {"cubic_cell_side_angstrom": 10.695, "positions_angstrom": {"O": [[6.796, 0.134, 8.778], [2.623, 8.721, 10.1], [5.318, 10.154, 4.296], [8.1, 2.668, 3.649], [0.461, 2.375, 3.482], [6.657, 2.641, 0.122], [0.417, 10.242, 3.807], [5.232, 5.889, 2.965], [8.966, 1.124, 1.319], [4.453, 3.149, 7.078], [1.527, 4.521, 1.968], [1.874, 5.945, 9.487], [3.087, 6.517, 1.104], [2.577, 3.812, 4.104], [6.787, 6.223, 8.296], [9.104, 2.003, 8.729], [9.522, 4.339, 0.721], [0.8, 3.688, 8.78], [2.152, 4.755, 6.686], [4.032, 3.484, 1.976], [2.557, 8.87, 2.513], [5.545, 5.287, 0.232], [5.075, 1.034, 6.024], [5.121, 10.457, 0.238], [2.652, 3.344, 10.537], [10.373, 5.712, 5.964], [10.501, 2.969, 5.897], [6.176, 8.91, 6.37], [9.661, 8.546, 6.154], [4.212, 4.563, 8.993], [4.801, 5.207, 5.464], [4.371, 1.824, 9.269], [8.003, 10.18, 4.321], [2.043, 6.299, 4.212], [7.94, 8.435, 8.371], [4.379, 6.901, 7.759], [3.035, 1.218, 3.805], [6.339, 0.778, 2.323], [0.028, 6.654, 0.473], [5.616, 8.453, 2.435], [10.011, 9.889, 8.778], [9.244, 4.892, 8.231], [2.812, 0.743, 1.042], [2.327, 1.914, 6.422], [3.645, 8.165, 4.99], [10.399, 0.322, 6.546], [1.658, 7.413, 6.88], [4.315, 9.835, 8.068], [8.118, 6.723, 0.2], [5.625, 2.996, 4.248], [7.45, 4.498, 6.072], [7.57, 1.578, 6.363], [1.852, 1.001, 9.009], [9.886, 4.82, 3.38], [0.023, 9.412, 0.556], [0.123, 7.758, 2.826], [5.376, 7.761, 10.273], [10.342, 7.352, 8.447], [8.056, 9.545, 0.376], [7.191, 6.743, 4.912], [0.505, 2.423, 0.869], [1.991, 9.893, 5.862], [6.79, 3.424, 8.283], [8.124, 7.878, 2.619], [7.54, 5.294, 2.309]], "Y": [[10.525, 0.993, 9.997], [7.787, 4.623, 9.987], [4.337, 10.325, 2.341], [9.408, 9.767, 2.449], [8.496, 6.663, 6.78], [8.386, 10.3, 7.084]], "Zr": [[0.903, 4.493, 0.07], [8.87, 3.12, 7.125], [6.978, 0.582, 0.387], [3.385, 10.629, 9.861], [4.749, 3.399, 0.077], [5.958, 8.385, 8.419], [1.549, 8.529, 4.153], [3.317, 5.351, 2.768], [6.764, 1.249, 4.273], [2.203, 2.382, 2.122], [0.607, 5.616, 7.824], [3.221, 6.46, 6.032], [3.841, 2.687, 5.176], [0.459, 9.056, 7.276], [6.695, 4.823, 4.124], [3.85, 6.411, 9.838], [9.546, 2.873, 2.246], [9.293, 8.294, 10.002], [5.651, 4.902, 7.329], [0.632, 4.451, 4.714], [0.883, 1.06, 5.196], [5.895, 1.652, 7.817], [2.64, 2.883, 8.316], [1.513, 8.048, 0.938], [6.713, 8.578, 4.176], [4.181, 9.865, 6.018], [6.345, 6.917, 1.388], [9.391, 6.29, 2.064]]}}, "structure_relaxed_by_dft": {"cubic_cell_side_angstrom": 10.67, "positions_angstrom": {"O": [[6.751, 0.067, 8.746], [2.614, 8.692, 10.079], [5.294, 10.154, 4.292], [8.066, 2.678, 3.638], [0.44, 2.376, 3.464], [6.651, 2.636, 0.114], [0.406, 10.211, 3.813], [5.226, 5.9, 2.962], [8.953, 1.105, 1.313], [4.487, 3.145, 7.076], [1.485, 4.522, 1.999], [1.885, 5.93, 9.426], [3.055, 6.488, 1.086], [2.569, 3.799, 4.08], [6.783, 6.213, 8.298], [9.071, 1.912, 8.671], [9.499, 4.356, 0.707], [0.782, 3.683, 8.767], [2.166, 4.714, 6.66], [4.019, 3.481, 1.977], [2.545, 8.852, 2.548], [5.527, 5.291, 0.234], [5.075, 1.047, 6.021], [5.091, 10.476, 0.249], [2.643, 3.349, 10.538], [10.348, 5.704, 5.924], [10.495, 2.962, 5.87], [6.149, 8.893, 6.361], [9.674, 8.525, 6.117], [4.211, 4.537, 8.979], [4.766, 5.132, 5.436], [4.347, 1.827, 9.246], [7.97, 10.132, 4.343], [2.043, 6.278, 4.202], [7.954, 8.41, 8.335], [4.376, 6.886, 7.737], [3.007, 1.223, 3.816], [6.357, 0.753, 2.323], [0.048, 6.656, 0.461], [5.572, 8.452, 2.431], [10.013, 9.86, 8.759], [9.224, 4.879, 8.193], [2.749, 0.729, 1.044], [2.351, 1.902, 6.426], [3.685, 8.129, 4.988], [10.407, 0.316, 6.525], [1.643, 7.394, 6.79], [4.278, 9.825, 8.053], [8.114, 6.719, 0.199], [5.601, 2.97, 4.206], [7.434, 4.465, 6.057], [7.556, 1.572, 6.342], [1.844, 1.003, 8.976], [9.821, 4.81, 3.371], [0.026, 9.41, 0.565], [0.095, 7.733, 2.834], [5.367, 7.766, 10.251], [10.339, 7.326, 8.414], [8.028, 9.495, 0.382], [7.139, 6.707, 4.924], [0.486, 2.442, 0.856], [2.004, 9.87, 5.845], [6.801, 3.413, 8.275], [8.072, 7.846, 2.635], [7.509, 5.274, 2.271]], "Y": [[10.511, 0.977, 9.996], [7.759, 4.649, 9.959], [4.305, 10.312, 2.347], [9.366, 9.739, 2.476], [8.489, 6.655, 6.762], [8.401, 10.281, 7.06]], "Zr": [[0.908, 4.51, 0.073], [8.869, 3.101, 7.108], [6.98, 0.571, 0.395], [3.366, 10.609, 9.842], [4.743, 3.392, 0.081], [5.962, 8.425, 8.413], [1.516, 8.478, 4.179], [3.316, 5.339, 2.762], [6.745, 1.236, 4.288], [2.182, 2.383, 2.12], [0.608, 5.588, 7.781], [3.244, 6.445, 6.024], [3.841, 2.72, 5.186], [0.489, 9.048, 7.26], [6.69, 4.781, 4.093], [3.848, 6.4, 9.805], [9.505, 2.88, 2.228], [9.297, 8.27, 9.969], [5.673, 4.885, 7.3], [0.632, 4.456, 4.666], [0.909, 1.072, 5.17], [5.892, 1.642, 7.812], [2.637, 2.891, 8.298], [1.512, 8.05, 0.966], [6.653, 8.54, 4.185], [4.153, 9.865, 6.005], [6.327, 6.932, 1.378], [9.36, 6.273, 2.049]]}}, "run_times": ["melt and quench on the learned potential PET-MAD-S 1.6 (with VASP's single points, to correct its pressure), 6 runs (99 atoms): 3,879 to 8,011 s each on 4 vCPUs (AMD EPYC, Intel Xeon).", "r²SCAN+rVV10 relaxation in VASP, 6 runs (99 atoms): 312 to 1,012 s each on 16 vCPUs (AMD EPYC, Intel Xeon).", "r²SCAN response to a field in VASP, 4 runs (99 atoms): 750 to 2,543 s each on 16 vCPUs (AMD EPYC).", "r²SCAN+rVV10 force constants in VASP, 4 runs (99 atoms): 632 to 868 s each on 16 vCPUs (AMD EPYC).", "r²SCAN+rVV10 elastic constants in VASP, 6 runs (99 atoms): 657 to 1,642 s each on 16 vCPUs (AMD EPYC, Intel Xeon).", "HSE06 levels in VASP, 4 runs (99 atoms): 285 to 394 s each on 16 vCPUs (AMD EPYC, Intel Xeon).", "r²SCAN optical spectrum in VASP, 4 runs (99 atoms): 704 to 2,344 s each on 16 vCPUs (AMD EPYC, Intel Xeon)."]}